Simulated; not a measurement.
{"step": "CHOH* → COH* + H*", "face": "ε-TaN(10-11)", "about": "Part of a network of reactions for the thermal atomic layer deposition of TaN on itself. The slab was cut from the crystal at rev-vdW-DF2's lattice (a = 5.210, c = 2.913 Å), and is 9.2 Å thick, with its lowest 58% of atoms held and N outermost. In rev-vdW-DF2 it had the lowest surface energy of 12 endings with the film's own formula, of 4 low-index faces that aren't polar, each in its smallest cell. In rev-vdW-DF2's tests of this slab with Cl, CO and an adatom, a finer k-mesh than the energies' moved an energy of adsorption by up to 0.02 eV (0.7%), a wider cell (where the site was the same) by 0.006 eV (0.3%), and more held layers by 0.03 eV (1.1%), where the percentages are of those energies' mean size. Vibrations are taken on a rigid slab, so by the reduced mass the stretch of a bond to one of its N, other than H's, can be a quarter or more too low. The film is taken to be this form of the crystal, though it may grow in another, or be amorphous.", "method": "Plane-wave PAW DFT in our DFT code. rev-vdW-DF2 made the structures and vibrations, from starts that learned potentials proposed, and r²SCAN+rVV10, optB88-vdW and RPBE are single points on those structures. optB88-vdW is close kin to rev-vdW-DF2, so their agreement shows little, and RPBE has no dispersion, so it binds large fragments too weakly. A star marks what is adsorbed. Each fragment is alone in its cell on a clean face, where a film that grows is crowded and rough. Energies are electronic, with no zero-point energy unless they say so. The slab is Ta48N48, with its lowest 56 atoms held, in a cell of 1.12 nm² by 25 Å, with a dipole correction. Its k-mesh is 2×2 shifted for structures and 3×3 shifted for energies, which are extrapolated from a Gaussian smearing of 0.2 eV. Each energy had a search for lower electronic states. rev-vdW-DF2's also tested for a magnet, and the other methods have spin only where it found one. Wavenumbers are with the slab held still, so by the reduced mass the stretch of a bond to one of its atoms is too low, by up to about half where that atom is much the lighter. Reactants and products are each at their lowest found, and apart, from runs that aren't among those timed here. Atoms count as bonded within 1.22 times the sum of their covalent radii plus 0.1 Å, and hollows of different stacking aren't told apart.", "search": "The learned potential PET-MAD began 18 scans and 40 guesses with the bonds half made, and refined the lowest, which it also tried at 24 other places. Another learned potential climbed from 32 copies of the lowest tops. DFT tried 4 of the lowest paths, and a lower one may exist. Moves between sites and conformers are taken to be faster than the step. One calculator jumped between all these structures, which is the likely cause of any warning on its trajectory's energy.", "known_errors": ["Against 15 barriers of small molecules on Ru, Rh, Ir and NiAl, derived from measurements (three are those of functionals that match molecular beams, one of them RPBE), the mean absolute error was 0.41 eV (46% of the mean size) in rev-vdW-DF2, 0.50 (55%) in r²SCAN+rVV10, 0.35 (39%) in optB88-vdW and 0.16 (18%) in RPBE. On average rev-vdW-DF2 put the 7 from the gas 0.56 eV (77%) too low, the 5 splittings on the surface 0.29 eV (31%) too low and the 3 recombinations 0.28 eV (22%) too high. In rev-vdW-DF2, 29 differences between them of over 0.2 eV (0.87 on average) were 58% off, and 86% had the right sign. So rev-vdW-DF2 missed our pass mark (0.2 eV and 25%, with differences under 50% off and 85% right in sign). RPBE met it. Trends between faces are barely tested. No measured case had a halogen, a precursor or a large ligand, or was on Mo or a silicide.", "A random 162 steps were searched again on PET-MAD alone, about three times as hard and from another seed. In rev-vdW-DF2 its top was over 0.1 eV lower (about 14% of a typical barrier) in 24, and that much higher in 11. Only 10 of the lower ones were converged saddles that lead to the products, and those were at most 0.5 eV lower.", "As a test of the program alone, VASP made r²SCAN+rVV10 single points on the same structures for 1099 steps of smaller fragments without spin. Its barriers differed from our DFT code's by a mean 0.004 eV (0.6% of their mean size), and by at most 0.03."], "outcome": "The top is a saddle that was converged on DFT's forces, with a negative curvature along its mode. DFT relaxations from its two sides gave the structures before and after it. Those could stop at 0.05 eV/Å, so either may be a shelf and no true minimum.", "top_above_the_reactants_eV": {"rev-vdW-DF2": 0.71, "r²SCAN+rVV10": 0.77, "optB88-vdW": 0.74, "RPBE": 0.68, "range": "0.09 eV, 12% of their mean size (0.06 eV without RPBE)"}, "reaction_energy_eV": {"rev-vdW-DF2": -0.45, "r²SCAN+rVV10": -0.46, "optB88-vdW": -0.44, "RPBE": -0.47, "range": "0.03 eV, 7% of their mean size (0.02 eV without RPBE)", "signs": "agree"}, "rates": {"about": "By transition-state theory, at kT/h over the highest in free energy of the top and the two sides, with no tunnelling, diffusion or count of equivalent paths. Where two fragments meet, a constant is per site, and is to be multiplied by both coverages. The adsorbate's atoms vibrate harmonically on a rigid slab, with imaginary modes and those under 50 cm⁻¹ raised to that, which understates the entropy of what is loosely bound.", "°C": [200, 300, 400], "forward": {"rev-vdW-DF2_zero_point_change_to_the_top_eV": -0.14, "rev-vdW-DF2_prefactor_over_the_top_at_300_°C_per_s": "1.9e+13", "log10_rate_constant_per_s": {"rev-vdW-DF2": [7.1, 8.3, 9.1], "r²SCAN+rVV10": [6.5, 7.8, 8.6], "optB88-vdW": [6.8, 8.0, 8.9], "RPBE": [7.5, 8.6, 9.3], "range": [1.0, 0.8, 0.7], "range_without_RPBE": [0.6, 0.5, 0.5]}}, "backward": {"rev-vdW-DF2_zero_point_change_to_the_top_eV": -0.06, "rev-vdW-DF2_prefactor_over_the_top_at_300_°C_per_s": "1.7e+13", "log10_rate_constant_per_s": {"rev-vdW-DF2": [1.3, 3.5, 5.0], "r²SCAN+rVV10": [0.7, 2.9, 4.5], "optB88-vdW": [1.2, 3.4, 4.9], "RPBE": [1.5, 3.6, 5.1], "range": [0.8, 0.7, 0.6], "range_without_RPBE": [0.6, 0.6, 0.5]}}}, "in_rev-vdW-DF2": {"apart": {"CHOH*": "C to 3 Ta; O to 1 Ta", "COH*": "C to 3 Ta", "H*": "H to 2 Ta"}, "along_the_path": {"before": {"eV_against_the_top_on_the_structures_mesh": -0.17, "parting_C1–H2_Å": 1.2, "bonded": "C to 3 Ta; H to 1 Ta"}, "top": {"eV_against_the_top_on_the_structures_mesh": 0.0, "parting_C1–H2_Å": 1.57, "bonded": "C to 3 Ta; H to 1 Ta"}, "after": {"eV_against_the_top_on_the_structures_mesh": -0.4, "parting_C1–H2_Å": 2.57, "bonded": "C to 3 Ta; H to 1 Ta"}}, "at_the_top": {"bonds_to_the_slab_Å": {"C1–Ta(s)": [2.19, 2.32, 2.43], "H2–Ta(s)": [1.82]}, "own_bonds_Å": {"C1–O3": 1.39, "O3–H4": 0.98}, "bader_charge_e": -1.07, "bader_charges_e": {"C1": -0.31, "H2": -0.24, "O3": -1.09, "H4": 0.57}, "work_function_eV": {"clean": 4.28, "with_it": 4.44}, "d_band_centre_of_the_bonded_atoms_when_clean_eV": 0.94, "largest_move_of_a_slab_atom_Å": 0.19, "wavenumbers_cm-1": "711i 113 160 241 366 400 535 662 1035 1229 1784 3527", "structure_Å": "C1 0.00 0.00 0.56; H2 -0.01 1.40 1.27; O3 0.04 -0.74 1.73; H4 0.96 -1.07 1.86; Ta(s) 1.55 -0.61 -1.21; Ta(s) -1.79 -0.57 -0.80; Ta(s) 0.25 1.92 -0.46"}}, "run_times": ["a search for a fragment's poses with the learned potential PET-MAD (100 atoms): 254 s on 16 vCPUs (Intel Xeon).", "a search for a step's saddles with the learned potential PET-MAD (100 atoms): 1,240 s on 16 vCPUs (AMD EPYC).", "rev-vdW-DF2 search for a saddle and its ends in our DFT code, with the learned potential PET-MAD choosing the steps, 2 runs (100 atoms): 441 to 1,485 s each on 16 vCPUs (AMD EPYC).", "rev-vdW-DF2 relaxation of a slab in our DFT code (96 atoms): 72 s on 16 vCPUs (AMD EPYC).", "rev-vdW-DF2 single point on a slab in our DFT code, with a search for lower electronic states, 3 runs (96 to 100 atoms): 51 to 1,038 s each on 16 vCPUs (Intel Xeon).", "r²SCAN+rVV10 single point on a slab in our DFT code, with a search for lower electronic states, 2 runs (96 to 100 atoms): 406 to 514 s each on 16 vCPUs (Intel Xeon).", "optB88-vdW single point on a slab in our DFT code, with a search for lower electronic states, 2 runs (96 to 100 atoms): 78 to 120 s each on 16 vCPUs (AMD EPYC, Intel Xeon).", "RPBE single point on a slab in our DFT code, with a search for lower electronic states, 2 runs (96 to 100 atoms): 120 to 153 s each on 16 vCPUs (AMD EPYC, Intel Xeon).", "searches for saddles and their ends with a learned potential, and not DFT (100 atoms): 24 s on one shared H100.", "rev-vdW-DF2 force constants of an adsorbate by finite differences in our DFT code (100 atoms): 1,143 s on 16 vCPUs (Intel Xeon)."]}